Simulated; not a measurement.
{"formula": "LiSr3RuO6", "space_group": "R-3c", "property": "electronic permittivity and Born charges", "method": {"name": "HSE06 perturbation theory, with the ions held, on the structure from r²SCAN, in its magnetic order", "program": "dft", "known_error": "In our tests of HSE06 on 15 magnetic insulators, beside four in which it gave no value or didn't finish, the electronic permittivity was typically 6% from the measured one, and no crystal's mean error was much over 10%, except in two compounds of Eu, whose values were 20 and 51% too high, but no tested crystal had a moment on a 4d or 5d metal."}, "notes": ["The indices and the reflectance, at normal incidence, hold well below the gap and above the vibrations, and the polarisability is by Clausius and Mossotti's relation. A single permittivity is a mean over directions, and the single index and the reflectance follow from the mean electronic permittivity. The principal indices are listed lowest first, and the birefringence is their spread.", "Tensors have x along a and y in the plane of a and b, and a Born tensor is that of the atom at its site's listed position, with a row for each direction of the field.", "The structure's stability wasn't tested in HSE06.", "The remaining notes are on the crystal's structure and ground state.", "r²SCAN can choose the wrong magnetic order, or give one to a crystal that really has none."], "caution": "The crystal's structure or ground state is in some doubt; see the notes after the results.", "values": {"electronic_permittivity": 4.23, "refractive_index": 2.06, "principal_refractive_indices": [2.051, 2.061, 2.061], "birefringence": 0.01, "reflectance_below_the_gap": 0.12, "electronic_polarisability_Å3_per_formula_unit": 18.4, "electronic_permittivity_tensor": [[4.25, 0, 0], [0, 4.25, 0], [0, 0, 4.21]], "born_charges_e": [{"site": "Li", "mean": 0.99, "tensor": [[0.61, 0, 0], [0, 0.61, 0], [0, 0, 1.76]]}, {"site": "Sr", "mean": 2.64, "tensor": [[2.68, 0, 0], [0, 2.92, 0.52], [0, 0.46, 2.32]]}, {"site": "Ru", "mean": 5.43, "tensor": [[5.45, 0.12, 0], [-0.12, 5.45, 0], [0, 0, 5.41]]}, {"site": "O", "mean": -2.39, "tensor": [[-1.96, 0.64, -0.44], [0.5, -2.86, 0.94], [-0.47, 0.99, -2.36]]}]}, "structure": {"cell": {"a": 9.643, "c": 11.088}, "sites": [["Li", "6a", 0, 0, 0.25], ["Sr", "18e", 0.3587, 0, 0.25], ["Ru", "6b", 0, 0, 0], ["O", "36f", 0.0216, 0.1739, 0.395]], "relaxed_in": "r²SCAN", "starting_structure": "a calculated one from the Materials Project"}, "ground_state": {"method": "r²SCAN", "program": "dft", "energy_above_hull_meV_per_atom": 0, "magnetic_order": "antiferromagnetic"}, "notes_on_the_results": {"notes": ["The remaining notes are on the crystal's structure and ground state.", "Without a U, the gap in r²SCAN of a compound with moments on an open d shell can be several times too narrow.", "The ground state leaves out spin–orbit coupling, which is strong on Ru, and can change or remove the moments, and with them the order and any gap."]}, "run_times": {"this_property": ["HSE06 single point (22 atoms, 3×3×3 k-mesh, spin-polarised): 30 s on 16 vCPUs (AMD EPYC).", "HSE06 DFPT permittivity and Born charges with their ground state (22 atoms, 3×3×3 k-mesh, further k-points of its own for the field's response, spin-polarised): 3.4 min on 32 vCPUs (AMD EPYC).", "Together these used 1.9 vCPU-hours."]}}